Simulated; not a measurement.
{"formula": "Ti2CoNiIr2Ga2", "space_group": "P-4m2", "property": "magnetic moments under pressure", "method": {"name": "r²SCAN, from cells of slightly less and more volume with the shape and atoms relaxed, at 0 K", "program": "dft", "known_error": "In our tests of r²SCAN on three strongly magnetic metals, the net moment's fall with pressure was within 12% of the measured one in two of them, but three times too small in YFe₂, and in 29 crystals whose d ln m/d ln V was 1 or more, another meta-GGA found no magnetic order in half, and typically differed by a factor of two in the rest."}, "notes": ["The values leave out spin–orbit coupling.", "The remaining notes are on the crystal's structure and ground state.", "r²SCAN can give a metal moments that are too large, or that the real one lacks, and can choose the wrong order."], "structure": {"cell": {"a": 4.248, "c": 6.004}, "sites": [["Ti", "2g", 0, 0.5, 0.2494], ["Co", "1a", 0, 0, 0], ["Ni", "1c", 0.5, 0.5, 0.5], ["Ir", "1b", 0.5, 0.5, 0], ["Ir", "1d", 0, 0, 0.5], ["Ga", "2g", 0, 0.5, 0.7504]], "relaxed_in": "r²SCAN", "starting_structure": "a calculated one from the Open Quantum Materials Database"}, "values": {"log_moment_slope_with_log_volume": 1.01, "hydrostatic_bulk_modulus_GPa": 211}, "ground_state": {"method": "r²SCAN", "program": "dft", "energy_above_hull_meV_per_atom": 0, "magnetic_order": "antiferromagnetic"}, "notes_on_the_results": {"notes": ["With 2% less and more volume (steps of 0.02 in ln V), and the shape and atoms relaxed, in the same magnetic order, the pressure changes by +4.42 and −4.03 GPa, which is a bulk modulus of 211 GPa. Each 1% of volume changes a by 0.33% and c by 0.34%.", "The integral of the spin density's size, which is 0.25 μB per atom, changes by −2.04% when squeezed and by +2.01% when stretched, so d ln m/d ln V is 1.01."]}, "run_times": {"this_property": ["r²SCAN relaxation in a fixed cell, 5 runs (16 atoms, 392 k-points, spin-polarised): from 38 s to 2.6 min (both of those: 3 steps) on 16 vCPUs, summing to 6.8 min."]}}